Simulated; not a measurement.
{"formula": "PtIn3Ga3Ge2", "space_group": "P-62m", "property": "plasma frequency and Fermi velocity", "method": {"name": "r²SCAN", "program": "The DFT code and BoltzTraP2 26.3.1", "known_error": "In our tests on 28 metals, its plasma frequencies missed the measured ones by 13% in the median and were mostly too high, most of all in the magnets Fe and FeSn, at 1.7 and 2.6 times the measured."}, "notes": ["BoltzTraP2 interpolated the bands from 629 irreducible k-points. The sums over the Fermi surface are at 300 K, without spin–orbit coupling. The plasma frequency is Drude's, unscreened. All electrons are taken to have one mean free path λ, which isn't calculated. Correlations that make electrons heavier are left out."], "structure": {"cell": {"a": 7.117, "c": 4.09}, "sites": [["Pt", "1a", 0, 0, 0], ["In", "3f", 0.3917, 0, 0], ["Ga", "3g", 0.7562, 0, 0.5], ["Ge", "2d", "1/3", "2/3", 0.5]], "relaxed_in": "r²SCAN", "starting_structure": "a calculated one from the Alexandria database"}, "values": {"plasma_frequency_eV": 5.83, "rms_fermi_velocity_1e5_m_per_s": 8.26, "resistivity_times_mean_free_path_1e-16_ohm_m2": 12.8, "lowest_plasma_frequency_eV": 5.45, "highest_plasma_frequency_eV": 6.53, "resistivity_times_mean_free_path_along_best_axis_1e-16_ohm_m2": 11.0, "resistivity_times_mean_free_path_along_worst_axis_1e-16_ohm_m2": 13.9}, "ground_state": {"method": "r²SCAN", "program": "dft", "energy_above_hull_meV_per_atom": 123, "magnetic_order": "none"}, "notes_on_the_results": {"notes": ["The plasma frequency is 5.45 eV in the ab plane and 6.53 along c, with a root mean square of 5.83. On their own k-mesh, these sums have 0.38 states per eV and atom at the Fermi level.", "The resistivity times λ is 13.9 × 10⁻¹⁶ Ω m² in the ab plane and 11.0 along c, with a harmonic mean of 12.8."]}, "run_times": {"this_property": ["r²SCAN single point with band energies, 2 runs (9 atoms, 360 k-points): 34 s (bands at 56 k-points) and 46 s (bands at 108 k-points) on 4 vCPUs (Intel Xeon).", "r²SCAN single point with band energies, 5 runs (9 atoms, 360 k-points): from 9 s (bands at 252 k-points) to 22 s (bands at 320 k-points) on 16 vCPUs (AMD EPYC), summing to 80 s.", "BoltzTraP2, band interpolation and Boltzmann transport, 4 runs (9 atoms): from 12 s (8 bands, 56 irreducible k-points) to 17 s (8 bands, 629 irreducible k-points) on 4 vCPUs (AMD EPYC), summing to 55 s.", "Together these used 30 vCPU-minutes."]}}